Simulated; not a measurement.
{"series": "Core levels of the products of the adsorption of Br2 on Si(100)", "what_changes": "how the surface is ended", "about": "These values are gathered from the members' own records, and the series may have further members that aren't given here. A pair of members is compared in the methods that have both. The methods disagree on it if two put it in opposite orders, each by more than any stated margin, and it's otherwise too close to tell if one is within that margin. Signs are counted likewise. A percentage is null where the mean size is within the margin. Agreement between methods doesn't show that they're right.", "quantities": [{"quantity": "Br 3d5/2 binding energy from the clean face's vacuum level, in eV", "methods_and_checks": ["Plane-wave PAW DFT in VASP 6.6.1, as the difference of total energies with and without a core hole, corrected on a surface for the hole's periodic images. Each functional takes the same structure, which r²SCAN+rVV10 in our DFT code relaxed, mostly from a learned potential's proposal. Each element's binding energies are tied to one measured line, so the functionals' agreement on their size shows little, and it's their changes between members that test them. The runs have a frozen core, and on our test molecules r²SCAN's 2p shifts of Al, Si, P and S were on average 6 to 7% larger than all-electron PySCF's, by up to 0.6 eV, and some metals' were off by as large a share or more. A small shift whose initial- and final-state parts nearly cancel can be off by a larger one. A member with unlike atoms of an element gives the sort that its note names. Unless the quantity names an element, that atom can be of another element from one member to the next, as the one that binds comes first. Outside metals each face has its own zero, its vacuum level, so a change of binding energy between faces includes that of their potentials, and spectra wouldn't show it as it stands. Members can differ in their site and coverage, and their own records have the known errors."], "members": [{"member": "bare Si(100), with buckled dimers (p(2×2))", "note": "3d5/2 of Br, bonded to Si of the surface; its sort is unchecked against measurements", "r²SCAN": 74.14, "HSE06": 74.09, "PBEsol": 74.1}, {"member": "Si(100)-(2×1), with one H on each dimer atom", "note": "3d5/2 of Br, bonded to Si of the surface; its sort is unchecked against measurements", "r²SCAN": 74.07, "HSE06": 74.03, "PBEsol": 74.04}, {"member": "Si(100)-(2×1), with one OH and one H on each dimer, and every OH on the same side of the row", "note": "3d5/2 of Br, bonded to Si of the surface; its sort is unchecked against measurements", "r²SCAN": 73.98, "HSE06": 73.98, "PBEsol": 73.93}], "agreement": {"margin": 0.1, "all methods": {"on_each_member's_sign": {"agree": 3, "disagree": 0}, "on_each_pair's_order": {"agree": 1, "disagree": 0, "too_close_to_tell": 2}}, "HSE06 against r²SCAN": {"on_each_member's_sign": {"agree": 3, "disagree": 0}, "on_each_pair's_order": {"agree": 1, "disagree": 0, "too_close_to_tell": 2}, "mean_difference": -0.03, "mean_absolute_difference_as_percent_of_the_mean_size": 0.0, "mean_absolute_difference_in_changes_between_members_as_percent_of_their_mean_size": 31.2}, "PBEsol against r²SCAN": {"on_each_member's_sign": {"agree": 3, "disagree": 0}, "on_each_pair's_order": {"agree": 1, "disagree": 0, "too_close_to_tell": 2}, "mean_difference": -0.04, "mean_absolute_difference_as_percent_of_the_mean_size": 0.1, "mean_absolute_difference_in_changes_between_members_as_percent_of_their_mean_size": 12.5}}}, {"quantity": "shift from free Br2's Br bonded to Br, in eV", "methods_and_checks": ["Plane-wave PAW DFT in VASP 6.6.1, as the difference of total energies with and without a core hole, corrected on a surface for the hole's periodic images. Each functional takes the same structure, which r²SCAN+rVV10 in our DFT code relaxed, mostly from a learned potential's proposal. Each element's binding energies are tied to one measured line, so the functionals' agreement on their size shows little, and it's their changes between members that test them. The runs have a frozen core, and on our test molecules r²SCAN's 2p shifts of Al, Si, P and S were on average 6 to 7% larger than all-electron PySCF's, by up to 0.6 eV, and some metals' were off by as large a share or more. A small shift whose initial- and final-state parts nearly cancel can be off by a larger one. A member with unlike atoms of an element gives the sort that its note names. Unless the quantity names an element, that atom can be of another element from one member to the next, as the one that binds comes first. Outside metals each face has its own zero, its vacuum level, so a change of binding energy between faces includes that of their potentials, and spectra wouldn't show it as it stands. Members can differ in their site and coverage, and their own records have the known errors."], "members": [{"member": "bare Si(100), with buckled dimers (p(2×2))", "note": "3d5/2 of Br, bonded to Si of the surface; counted from free Br2's Br bonded to Br; its sort is unchecked against measurements", "r²SCAN": -3.33, "HSE06": -3.36, "PBEsol": -3.37}, {"member": "Si(100)-(2×1), with one H on each dimer atom", "note": "3d5/2 of Br, bonded to Si of the surface; counted from free Br2's Br bonded to Br; its sort is unchecked against measurements", "r²SCAN": -3.4, "HSE06": -3.41, "PBEsol": -3.43}, {"member": "Si(100)-(2×1), with one OH and one H on each dimer, and every OH on the same side of the row", "note": "3d5/2 of Br, bonded to Si of the surface; counted from free Br2's Br bonded to Br; its sort is unchecked against measurements", "r²SCAN": -3.49, "HSE06": -3.47, "PBEsol": -3.54}], "agreement": {"margin": 0.1, "all methods": {"on_each_member's_sign": {"agree": 3, "disagree": 0}, "on_each_pair's_order": {"agree": 1, "disagree": 0, "too_close_to_tell": 2}}, "HSE06 against r²SCAN": {"on_each_member's_sign": {"agree": 3, "disagree": 0}, "on_each_pair's_order": {"agree": 1, "disagree": 0, "too_close_to_tell": 2}, "mean_difference": -0.00667, "mean_absolute_difference_as_percent_of_the_mean_size": 0.6, "mean_absolute_difference_in_changes_between_members_as_percent_of_their_mean_size": 31.2}, "PBEsol against r²SCAN": {"on_each_member's_sign": {"agree": 3, "disagree": 0}, "on_each_pair's_order": {"agree": 1, "disagree": 0, "too_close_to_tell": 2}, "mean_difference": -0.04, "mean_absolute_difference_as_percent_of_the_mean_size": 1.2, "mean_absolute_difference_in_changes_between_members_as_percent_of_their_mean_size": 12.5}}}, {"quantity": "shift from the substrate's own line, of a surface atom that the species has changed, in eV", "methods_and_checks": ["Plane-wave PAW DFT in VASP 6.6.1, as the difference of total energies with and without a core hole, corrected on a surface for the hole's periodic images. Each functional takes the same structure, which r²SCAN+rVV10 in our DFT code relaxed, mostly from a learned potential's proposal. Each element's binding energies are tied to one measured line, so the functionals' agreement on their size shows little, and it's their changes between members that test them. The runs have a frozen core, and on our test molecules r²SCAN's 2p shifts of Al, Si, P and S were on average 6 to 7% larger than all-electron PySCF's, by up to 0.6 eV, and some metals' were off by as large a share or more. A small shift whose initial- and final-state parts nearly cancel can be off by a larger one. A member with unlike atoms of an element gives the sort that its note names. Unless the quantity names an element, that atom can be of another element from one member to the next, as the one that binds comes first. Outside metals each face has its own zero, its vacuum level, so a change of binding energy between faces includes that of their potentials, and spectra wouldn't show it as it stands. Members can differ in their site and coverage, and their own records have the known errors."], "members": [{"member": "bare Si(100), with buckled dimers (p(2×2))", "note": "2p3/2 of surface Si bonded to 3 Si, and to Br of the species; its sort is unchecked against measurements", "r²SCAN": 0.7, "HSE06": 0.72, "PBEsol": 0.64}, {"member": "Si(100)-(2×1), with one H on each dimer atom", "note": "2p3/2 of surface Si bonded to H and 2 Si, and to Br of the species; its sort is unchecked against measurements", "r²SCAN": 0.97, "HSE06": 0.96, "PBEsol": 0.84}, {"member": "Si(100)-(2×1), with one OH and one H on each dimer, and every OH on the same side of the row", "note": "2p3/2 of surface Si bonded to O and 2 Si, and to Br of the species; its sort is unchecked against measurements", "r²SCAN": 1.74, "HSE06": 1.74, "PBEsol": 1.55}], "agreement": {"margin": 0.1, "all methods": {"on_each_member's_sign": {"agree": 3, "disagree": 0}, "on_each_pair's_order": {"agree": 3, "disagree": 0}}, "HSE06 against r²SCAN": {"on_each_member's_sign": {"agree": 3, "disagree": 0}, "on_each_pair's_order": {"agree": 3, "disagree": 0}, "mean_difference": 0.00333, "mean_absolute_difference_as_percent_of_the_mean_size": 0.9, "mean_absolute_difference_in_changes_between_members_as_percent_of_their_mean_size": 2.9}, "PBEsol against r²SCAN": {"on_each_member's_sign": {"agree": 3, "disagree": 0}, "on_each_pair's_order": {"agree": 3, "disagree": 0}, "mean_difference": -0.127, "mean_absolute_difference_as_percent_of_the_mean_size": 11.1, "mean_absolute_difference_in_changes_between_members_as_percent_of_their_mean_size": 12.5}}}]}